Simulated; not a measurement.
{"formula": "Rh2InGa2", "space_group": "P4/mbm", "property": "Bader charges", "method": {"name": "r²SCAN, with Bader's analysis of the density", "program": "our DFT code", "known_error": "In our tests on over 100 crystals, our DFT code's and VASP's mean charges of an element differed by 0.01 e in the median, and by about 0.3 e at most, in perchlorates, where our DFT code's match a calculation with all the electrons."}, "notes": ["A Bader charge is not an oxidation state: in a salt it's usually smaller, and in an alloy it also counts how the atoms share the space.", "Our own script averages the atoms' charges, and gives any maximum of the density on a bond between two like atoms of a non-metal or metalloid to those atoms.", "Electrons between the atoms, as in an electride, count as an atom's unless the density has a maximum there."], "structure": {"cell": {"a": 7.219, "c": 3.005}, "sites": [["Rh", "4g", 0.1523, 0.6523, 0], ["In", "2a", 0, 0, 0], ["Ga", "4h", 0.3574, 0.8574, 0.5]], "relaxed_in": "r²SCAN", "starting_structure": "a calculated one from the Alexandria database"}, "values": {"mean_charges_e": {"Rh": -0.76, "In": 0.54, "Ga": 0.5}, "mean_basin_volumes_Å3": {"Rh": 17.8, "In": 17.4, "Ga": 12.6}}, "ground_state": {"method": "r²SCAN", "program": "our DFT code", "energy_above_hull_meV_per_atom": 89, "magnetic_order": "none"}, "run_times": {"this_property": ["Our DFT code, r²SCAN single point with Bader charges (10 atoms, 550 k-points): 23 s on 4 vCPUs (AMD EPYC)."]}}